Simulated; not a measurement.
{"formula": "CsNaPuCl6", "space_group": "P-31c", "property": "effective masses", "method": {"name": "r²SCAN+rVV10 without spin–orbit coupling or phonons, as the bare bands' conductivity masses, averaged over each edge's carriers at 300 K", "program": "The DFT code and BoltzTraP2 26.3.1"}, "notes": ["A carrier's mass is the harmonic mean over directions.", "The distance to the next band is the least at one k-point, among the states within 0.1 eV of the edge.", "The masses are averaged over magnetic domains.", "A density-of-states mass is that of one band with both spins which would hold as many carriers.", "The moments are held in their order, which a real crystal may have lost at 300 K. Another order, even of nearly the same energy, can halve or double a heavy mass.", "Values are capped at 50 mₑ. A heavier mass is only rough, and the interpolation's noise can make it far too light.", "In reality an actinide's 5f bands are much changed by spin–orbit coupling and by correlation, which are left out, so the figures for any edge that is made of them are only a rough guide.", "The remaining notes are on the crystal's structure and ground state.", "A partly filled 5f shell has several states in r²SCAN, and a calculation can end in one that is up to 0.1 eV per atom above the lowest, with another gap and another ranking of the magnetic orders.", "r²SCAN puts the filled 5f levels of plutonium too high and the empty ones too low, so the real gap may be much wider than r²SCAN's, as it was by 1.5 to 2 eV in our tests of three dioxides.", "r²SCAN+rVV10 can choose the wrong magnetic order, or give one to a crystal that really has none."], "caution": "Some of these results are doubtful; see the notes after them.", "structure": {"cell": {"a": 7.037, "c": 14.905}, "sites": [["Cs", "2b", 0, 0, 0], ["Na", "2c", "1/3", "2/3", 0.25], ["Pu", "2d", "2/3", "1/3", 0.25], ["Cl", "12i", 0.0173, 0.3783, 0.6497]], "relaxed_in": "r²SCAN+rVV10", "starting_structure": "a calculated one from the Alexandria database"}, "values": {"electron_mass_mₑ": "over 50", "electron_masses_by_direction_mₑ": {"in the ab plane": "over 50", "along c": "over 50"}, "electron_density_of_states_mass_mₑ": 15, "effective_density_of_conduction_states_at_300_K_per_cm3": 1.4e+21, "conduction_bottom_at": "M", "distance_to_the_next_conduction_band_of_its_spin_eV": 0.0, "distance_to_the_conduction_bottom_of_the_other_spin_eV": 1.03, "hole_mass_mₑ": 13, "hole_masses_by_direction_mₑ": {"in the ab plane": 9.1, "along c": "over 50"}, "hole_density_of_states_mass_mₑ": 6.2, "effective_density_of_valence_states_at_300_K_per_cm3": 3.9e+20, "valence_top_at": "Γ", "distance_to_the_next_valence_band_of_its_spin_eV": 0.0, "distance_to_the_valence_top_of_the_other_spin_eV": 0.8}, "ground_state": {"method": "r²SCAN+rVV10", "program": "dft", "energy_above_hull_meV_per_atom": 43, "magnetic_order": "ferromagnetic", "kind_of_order_is_decided_in_this_method": false}, "notes_on_the_results": {"notes": ["Electrons, whose edge lies at M: 52 mₑ in the ab plane and 470 along c, with a harmonic mean of 74. Their density-of-states mass, that of one band with both spins which would hold as many carriers as all their valleys do, is 14.8 mₑ. At the edge's own wavevector, the next band of its spin lies 0.01 eV higher. Among the states within 0.1 eV of the edge, that vertical distance falls to zero. The other spin's edge lies about 1.03 eV higher.", "Holes, whose edge lies at Γ: 9.13 mₑ in the ab plane and 100 along c, with a harmonic mean of 13.1. Their density-of-states mass, that of one band with both spins which would hold as many carriers as all their valleys do, is 6.23 mₑ. At the edge's own wavevector, the next band of its spin lies 0.02 eV lower. Among the states within 0.1 eV of the edge, that vertical distance falls to zero. The other spin's edge lies about 0.80 eV lower.", "HSE06 puts a band edge in another valley, so the masses may differ from these.", "The gap of these bands, 1.24 eV, is well under HSE06's, 2.98, so their edges may be other states than the real ones, or have other shapes.", "The remaining notes are on the crystal's structure and ground state.", "The ground state's moments on plutonium are the spins alone, without the orbital moments that spin–orbit coupling brings. The real moments on plutonium, and their order, may be quite different, or they may vanish.", "The magnetic order is undecided, since the lowest states are too close to rank with confidence.", "A distortion to a lower symmetry strains the crystal by up to 2.0% and shifts atoms by up to 0.07 Å, which is averaged out in the structure that is given."], "on_the_method": {"known_error": "We have no test on magnets or on bands as narrow as its electrons' and holes', whose masses depend strongly on the functional, and whose real carriers often hop as small polarons."}}, "run_times": {"this_property": ["r²SCAN+rVV10 single point with band energies, 5 runs (18 atoms, 72 k-points, spin-polarised): from 94 s (bands at 52 k-points) to 5.2 min (bands at 320 k-points) on 16 vCPUs, summing to 17 min.", "BoltzTraP2, band interpolation and Boltzmann transport (18 atoms, 12 bands, 152 irreducible k-points): 3 s on 4 vCPUs (AMD EPYC).", "Together these used 4.5 vCPU-hours."]}}